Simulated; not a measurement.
{"formula": "ZnGa2TeSe3", "space_group": "P1", "property": "Seebeck coefficient against doping and temperature", "of": {"carriers": "electrons"}, "method": {"name": "Boltzmann equation at a constant relaxation time, on r²SCAN's bands with spin–orbit coupling and without rVV10", "program": "The DFT code and BoltzTraP2 26.3.1", "known_error": "In our only tests with gaps over 1 eV in r²SCAN, on three oxides and TiCoSb, whose gaps reach 2.2 eV, it fell short of all 14 measured coefficients, typically by a third."}, "notes": ["BoltzTraP2 interpolated the bands from 647 k-points that symmetry leaves distinct, and misses further points near the edges by about 1 meV.", "Each mass is that of one parabolic band with as many electrons and the same conductivity or Seebeck coefficient.", "The values without an axis are for grains of all orientations side by side. In so low a symmetry the axes are the conductivity's principal ones, which are found anew at each doping and temperature.", "While one sign of carrier conducts, the coefficient depends on how the relaxation time changes with energy, and not on its length. The second set of values has scattering in proportion to the density of states, which in doped crystals missed measurements by more, nearly always falling short, and sometimes had the wrong sign.", "Doping only moves the Fermi level in the static crystal's bands, which is crude at 10²¹ per cm³. Phonon drag and polarons are left out, and whether the crystal can be so doped or so heated isn't calculated.", "The remaining notes are on the crystal's structure and ground state.", "The gap in r²SCAN+rVV10 is typically 20 to 30% too narrow, by our tests.", "With spin–orbit coupling a gap in r²SCAN+rVV10 is usually too narrow, so it needn't be nearer the real one than the gap without."], "caution": "Some of these results are doubtful; see the notes after them.", "structure": {"cell": {"a": 5.637, "b": 5.667, "c": 6.764, "alpha": 113.46, "beta": 113.7, "gamma": 91.03}, "sites": [["Zn", "1a", 0, 0, 0], ["Ga", "1a", 0.5183, 0.486, 0.0026], ["Ga", "1a", 0.7764, 0.2599, 0.5149], ["Te", "1a", 0.3804, 0.8599, 0.284], ["Se", "1a", 0.1441, 0.1124, 0.7433], ["Se", "1a", 0.6214, 0.6186, 0.7418], ["Se", "1a", 0.9036, 0.3896, 0.2647]], "relaxed_in": "r²SCAN+rVV10", "starting_structure": "a calculated one from the Open Quantum Materials Database"}, "values": {"net_doping_per_cm3": [1e+18, 1e+19, 1e+20, 1e+21], "seebeck_coefficient_microvolt_per_K": {"300 K": [-302, -148, -53, null], "600 K": [-429, -244, -108, null], "900 K": [-510, -318, -162, null]}, "seebeck_coefficient_with_scattering_by_density_of_states_microvolt_per_K": {"300 K": [-214, -65, -17, null], "600 K": [-326, -148, -36, null], "900 K": [-399, -210, -63, null]}, "seebeck_coefficient_by_axis_microvolt_per_K": {"best conducting": {"300 K": [-306, -152, -55, null], "600 K": [-435, -250, -111, null], "900 K": [-516, -324, -166, null]}, "second": {"300 K": [-294, -139, -51, null], "600 K": [-420, -236, -106, null], "900 K": [-505, -314, -161, null]}, "third": {"300 K": [-306, -151, -50, null], "600 K": [-431, -245, -105, null], "900 K": [-507, -315, -157, null]}}, "conductivity_over_relaxation_time_1e18_per_ohm_m_s": {"300 K": [0.15, 1.4, 10, null], "600 K": [0.13, 1.2, 9.9, null], "900 K": [0.11, 1.1, 9.0, null]}, "conductivity_over_relaxation_time_by_axis_1e18_per_ohm_m_s": {"best conducting": {"300 K": [0.18, 1.7, 14, null], "600 K": [0.16, 1.5, 13, null], "900 K": [0.14, 1.4, 12, null]}, "second": {"300 K": [0.15, 1.3, 9.1, null], "600 K": [0.12, 1.1, 8.6, null], "900 K": [0.096, 0.93, 7.8, null]}, "third": {"300 K": [0.12, 1.1, 8.6, null], "600 K": [0.1, 1.0, 8.2, null], "900 K": [0.089, 0.87, 7.3, null]}}, "undoped_seebeck_coefficient_microvolt_per_K": {"900 K": -498}, "undoped_seebeck_coefficient_with_scattering_by_density_of_states_microvolt_per_K": {"900 K": -854}, "undoped_seebeck_coefficient_by_axis_microvolt_per_K": {"best conducting": {"900 K": -258}, "second": {"900 K": -687}, "third": {"900 K": -776}}, "undoped_conductivity_over_relaxation_time_1e18_per_ohm_m_s": {"900 K": 0.00017}, "undoped_conductivity_over_relaxation_time_by_axis_1e18_per_ohm_m_s": {"best conducting": {"900 K": 0.00025}, "second": {"900 K": 0.00013}, "third": {"900 K": 0.00012}}, "undoped_carriers_of_each_sign_per_cm3": {"900 K": 1200000000000000.0}, "fermi_level_above_the_conduction_band_bottom_eV": {"300 K": [-0.02, 0.07, 0.24, null], "600 K": [-0.11, 0.02, 0.22, null], "900 K": [-0.24, -0.05, 0.18, null]}, "conductivity_mass_in_electron_masses": {"300 K": [0.19, 0.21, 0.27, null], "600 K": [0.22, 0.23, 0.28, null], "900 K": [0.26, 0.27, 0.31, null]}, "seebeck_mass_in_electron_masses": {"300 K": [0.22, 0.28, 0.38, null], "600 K": [0.3, 0.32, 0.42, null], "900 K": [0.38, 0.39, 0.49, null]}, "highest_power_factor_over_relaxation_time_1e10_W_per_m_K2_s": {"300 K": 4.8, "600 K": 19, "900 K": 39}, "doping_at_that_power_factor_per_cm3": {"300 K": 6e+20, "600 K": 7e+20, "900 K": 9e+20}, "seebeck_coefficient_at_that_power_factor_microvolt_per_K": {"300 K": -33, "600 K": -65, "900 K": -89}, "with_a_coefficient_of_at_least_100_microvolt_per_K": {"highest_power_factor_over_relaxation_time_1e10_W_per_m_K2_s": {"300 K": 3.3, "600 K": 12, "900 K": 36}, "doping_at_that_power_factor_per_cm3": {"300 K": 3e+19, "600 K": 1e+20, "900 K": 6e+20}, "seebeck_coefficient_at_that_power_factor_microvolt_per_K": {"300 K": -101, "600 K": -101, "900 K": -100}}, "gap_of_these_bands_eV": 1.66}, "ground_state": {"method": "r²SCAN+rVV10", "program": "dft", "energy_above_hull_meV_per_atom": 13, "magnetic_order": "none"}, "notes_on_the_results": {"notes": ["The bands have a gap of 1.66 eV, against a gap of 1.76 eV without spin–orbit coupling.", "Within 0.3 eV of their bottom, the conduction bands have minima at Γ (one valley) and at the zone-boundary point k = (0.5, 0.5, −0.5) (one valley, 0.07 eV higher). Here k is in the reciprocal axes of the conventional cell. Valleys with a barrier of under 15 meV between them count as one.", "The undoped values hang on the gap, and the coefficient above all on the assumption that electrons and holes have the same relaxation time. At 900 K they hold only for a perfect crystal, since a real one's defects can outnumber so few carriers. At 900 K the coefficient can be tens of μV/K off, since the sums count no state over 18 kT from the Fermi level. At 300 and 600 K the gap is too wide for the sums to give them.", "A null Seebeck coefficient at one doping is where the Fermi level would lie over 0.5 eV beyond the gap, which wasn't calculated.", "The highest power factor is sought among the dopings of 10¹⁷ to 10²¹ per cm³ that give the coefficient the carriers' own sign, and leave the Fermi level within 0.5 eV of the gap. At 300, 600 and 900 K it is still rising at one of those limits. At 300, 600 and 900 K its coefficient is under 100 μV/K in size, so the carriers' own conduction of heat would leave a poor thermoelectric."]}, "run_times": {"this_property": ["r²SCAN single point (7 atoms, 4×4×4 k-mesh): 12 s on 4 vCPUs (AMD EPYC).", "r²SCAN single point (7 atoms, 294 k-points): 17 s on 16 vCPUs (AMD EPYC).", "r²SCAN single point with band energies (7 atoms, 4×4×4 k-mesh, bands at 202 k-points): 16 s on 16 vCPUs (AMD EPYC).", "r²SCAN single point with band energies (7 atoms, 4×4×4 k-mesh, bands at 14 k-points): 15 s on 4 vCPUs (AMD EPYC).", "r²SCAN+SOC single point with band energies, 3 runs (7 atoms, 4×4×4 k-mesh): from 68 s (bands at 148 k-points) to 84 s (bands at 254 k-points) on 16 vCPUs (Intel Xeon), summing to 3.9 min.", "BoltzTraP2, band interpolation and Boltzmann transport (7 atoms, 14 bands, 647 irreducible k-points): 14 s on 4 vCPUs (AMD EPYC).", "BoltzTraP2, band interpolation and search for valleys (7 atoms, 14 bands, 647 irreducible k-points): 9 s on 4 vCPUs (AMD EPYC).", "Together these used 74 vCPU-minutes."]}}